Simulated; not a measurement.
{"formula": "Cs2ZrCl6", "space_group": "Fm-3m", "property": "band gap under pressure", "method": {"name": "r²SCAN+rVV10, from cells of slightly less and more volume with the shape and atoms relaxed, at 0 K", "program": "dft", "known_error": "In our tests of r²SCAN on nine mostly stiff crystals without moments, the gap's dE/d ln V was on average 1.0 eV from the measured one and its dE/dP 7 meV per GPa, though a soft crystal's error per GPa can be many times that."}, "notes": ["The remaining notes are on the crystal's structure and ground state.", "The gap of a halide in r²SCAN+rVV10 is typically 25 to 35% too narrow, by our tests."], "caution": "Some of these results are doubtful; see the notes after them.", "structure": {"cell": {"a": 10.312}, "sites": [["Cs", "8c", 0.25, 0.25, 0.25], ["Zr", "4a", 0, 0, 0], ["Cl", "24e", 0.24, 0, 0]], "relaxed_in": "r²SCAN+rVV10", "starting_structure": "a measured one from the Crystallography Open Database"}, "values": {"gap_slope_with_pressure_meV_per_GPa": -48.7, "gap_slope_with_log_volume_eV": 0.76, "least_direct_gap_slope_with_log_volume_eV": 0.71, "hydrostatic_bulk_modulus_GPa": 15.6}, "ground_state": {"method": "r²SCAN+rVV10", "program": "dft", "energy_above_hull_meV_per_atom": 0, "band_gap_eV": 4.04, "magnetic_order": "none"}, "notes_on_the_results": {"notes": ["With 2% less and more volume (steps of 0.02 in ln V), and the shape and atoms relaxed, the pressure changes by +0.33 and −0.29 GPa, which is a bulk modulus of 15.6 GPa.", "The r²SCAN+rVV10 gap changes by −16 meV when squeezed and by +15 meV when stretched, so dE/d ln V is 0.76 eV and dE/dP is −48.7 meV per GPa.", "The least direct gap changes by −15 meV when squeezed and by +14 meV when stretched, so its dE/d ln V is 0.71 eV and its dE/dP is −45.8 meV per GPa.", "A slope of under 1 eV in the volume is within the method's error, so even its sign is unsure."]}, "run_times": {"this_property": ["r²SCAN+rVV10 relaxation in a fixed cell, 3 runs (9 atoms, 5×5×5 k-mesh): from 11 s (1 step) to 18 s (3 steps) on 4 vCPUs (AMD EPYC), summing to 42 s.", "r²SCAN+rVV10 single point with band energies, 3 runs (9 atoms, bands at 9 k-points): from 7 s (3×3×3 k-mesh) to 11 s (4×4×4 k-mesh) on 4 vCPUs (AMD EPYC), summing to 26 s.", "Together these used 4.5 vCPU-minutes."]}}